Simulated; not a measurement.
{"formula": "La3Ir2PdSn3", "space_group": "P-62m", "property": "orbital make-up of the electronic states", "method": {"name": "r²SCAN, with Löwdin's projections of the states", "program": "our DFT code", "known_error": "In our tests on 61 crystals, our DFT code and VASP agreed within 0.05 eV on a centre and 1 point on a share nine times in ten, but another choice of orbitals often changes a share by 10 to 60% of itself, and typically moves a centre by 0.1 eV, or by 0.3 for an early metal's d and 0.7 for a metal's p."}, "notes": ["Our DFT code projects the states on free atoms' orbitals, made orthogonal by Löwdin's method, and our own script averages over energy, so counts and shares are approximate.", "A shell's centre is the mean energy of the middle 80% of its filled states, over all its element's atoms, and its marks are the means around their 10% and 90% points. Its count includes its share of the bonds, so a formally empty shell has one too.", "Energies are from the Fermi level, and states are counted down to −12 eV, or −17 for La 5d, Sn 5s and Sn 5p. A shell may have gaps between its marks, so its centre is a mean and needn't be a level. Weight in a distant band can pull a mark far out, and the centre too.", "Densities of states are of both spins, and are converged to about 5%, except beside narrow peaks and in dips. Those at the Fermi level are averaged over about 0.1 eV, so beside a steep edge they take in its tail.", "The rest of the states lies in shells that aren't named, such as most elements' outer s, or in no orbital, as between the atoms. Most metals' empty p shells aren't projected on, so their neighbours' counts and shares take in part of that weight.", "The d shell of La is wide enough to take in part of the neighbours' states, so its weight in the filled states and at the Fermi level can be too high.", "The f shell of La is empty in the free atom, so its count is mixed in from other states, and its weight in the filled states and at the Fermi level depends much on the projection.", "These states are calculated without spin–orbit coupling, which would split Ir 5d and Sn 5p."], "structure": {"cell": {"a": 7.569, "c": 4.23}, "sites": [["La", "3f", 0.4194, 0, 0], ["Ir", "2d", "1/3", "2/3", 0.5], ["Pd", "1a", 0, 0, 0], ["Sn", "3g", 0.7493, 0, 0.5]], "relaxed_in": "r²SCAN", "starting_structure": "a calculated one from the Open Quantum Materials Database"}, "values": {"filled_shells": {"La 5d": {"electrons_per_atom": 2.2, "centre_eV": -2.54, "lower_mark_eV": -6.3, "upper_mark_eV": -0.4}, "La 4f": {"electrons_per_atom": 0.2, "centre_eV": -1.69, "lower_mark_eV": -3.6, "upper_mark_eV": -0.3}, "Ir 5d": {"electrons_per_atom": 8.1, "centre_eV": -2.23, "lower_mark_eV": -3.3, "upper_mark_eV": -1.0}, "Pd 4d": {"electrons_per_atom": 9.2, "centre_eV": -3.48, "lower_mark_eV": -4.6, "upper_mark_eV": -2.3}, "Sn 5s": {"electrons_per_atom": 1.4, "centre_eV": -7.55, "lower_mark_eV": -9.1, "upper_mark_eV": -3.2}, "Sn 5p": {"electrons_per_atom": 2.7, "centre_eV": -2.74, "lower_mark_eV": -6.2, "upper_mark_eV": -0.5}}, "states_at_the_fermi_level_per_eV_per_atom": 0.41, "mean_states_per_eV_per_atom_in_ranges_from_the_fermi_level": {"−1.5 to 0 eV": 0.65, "−0.3 to 0 eV": 0.63, "0 to 0.3 eV": 0.33, "0 to 1.5 eV": 0.47}, "shares_at_the_fermi_level_percent": {"La 5d": 34, "Sn 5p": 24, "Ir 5d": 22, "La 4f": 5, "Pd 4d": 3, "Sn 5s": 2, "the rest": 10}, "states_at_the_fermi_level_per_eV_per_atom_of_its_element": {"La 5d": 0.42, "La 4f": 0.065, "Ir 5d": 0.41, "Pd 4d": 0.1, "Sn 5s": 0.021, "Sn 5p": 0.3}}, "ground_state": {"method": "r²SCAN", "program": "our DFT code", "energy_above_hull_meV_per_atom": 25, "magnetic_order": "none"}, "notes_on_the_results": {"notes": ["Within 1.5 eV of the Fermi level the density of states, per eV and atom and averaged over about 0.1 eV, is highest (0.76) at −0.65 eV. Within 1.5 eV of the Fermi level it is lowest (0.29) at +0.50 eV."]}, "run_times": {"this_property": ["Our DFT code, r²SCAN single point with density of states (9 atoms, 324 k-points, 1,600-point k-mesh for the density of states): 29 s on 16 vCPUs (AMD EPYC)."]}}